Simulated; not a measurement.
{"formula": "Bi2FeF8", "space_group": "C2/m", "property": "phonon spectrum", "method": {"name": "harmonic phonons by finite displacements in r²SCAN+U", "program": "Our DFT code for the forces and phonopy 4.13 for the interpolation, with our own scripts for the force constants and sums", "known_error": "In our tests of r²SCAN, 11 of 136 crystals with a measured structure had an imaginary mode, and in 7 crystals whose lowest mode was at 20i to 73i cm⁻¹, VASP's lay within 9 cm⁻¹ of it."}, "notes": ["The force constants are from frozen waves at 6 distinct wavevectors, on a superlattice that is at least 9 Å across.", "The LO–TO splitting is from Born charges and ε∞ found by perturbation theory in our DFT code with PBEsol+U, on the crystal as relaxed in PBEsol+U, with a U of 3.5 eV on Fe, so the longitudinal modes and the highest frequency are less sure than the rest.", "The optical frequencies at Γ are without the shift of the longitudinal modes.", "The zone's boundary is listed only where a wave doubles the cell.", "The dispersion's lines are in the reciprocal axes of the conventional cell, and run from Γ up to the wave that doubles the primitive cell. A point with * is interpolated, which is least sure for the lowest branches, and can make a real mode imaginary. At ζ = 0 the longitudinal modes have their shift for that direction. On a superlattice under 10 Å across, a low mode with * can be off by half or more, as one was in our test of HfVGe.", "A negative frequency is an imaginary one.", "Wavevectors q are in the reciprocal axes of the conventional cell.", "The vibrations are calculated without spin–orbit coupling, which can shift them with such heavy atoms.", "The remaining notes are on the crystal's structure and ground state.", "In our tests on five chlorides and bromides, the gap in r²SCAN with a U was up to 1.5 eV too narrow. We have tested no fluoride, whose gap may be several eV too narrow.", "With spin–orbit coupling a gap in r²SCAN+U is usually too narrow, so it needn't be nearer the real one than the gap without.", "r²SCAN+U can choose the wrong magnetic order, or give one to a crystal that really has none."], "caution": "Some of these results are doubtful; see the notes after them.", "values": {"has_imaginary_modes": true, "most_imaginary_frequency_cm-1": -40, "most_imaginary_at": "q = (0, 0, 1/2)", "highest_frequency_cm-1": 576, "optical_frequencies_at_gamma_cm-1": [79, 102, 102, 106, 106, 112, 126, 130, 133, 143, 148, 174, 190, 194, 195, 201, 220, 224, 237, 244, 253, 255, 292, 304, 315, 325, 394, 416, 487, 521], "highest_longitudinal_frequency_at_gamma_cm-1": 576, "frequencies_at_zone_boundary_cm-1": {"q = (0, 0, 1/2)": [-40, 64, 69, 75, 79, 81, 103, 111, 131, 132, 136, 145, 160, 173, 177, 184, 187, 210, 227, 237, 240, 247, 259, 271, 274, 293, 320, 343, 357, 375, 448, 508, 522], "q = (1/2, 1/2, 1/2)": [-12, 53, 64, 65, 90, 95, 110, 113, 124, 130, 150, 157, 162, 166, 168, 195, 196, 214, 221, 224, 236, 247, 252, 272, 293, 303, 327, 328, 351, 417, 420, 493, 532], "q = (1, 0, 1/2)": [28, 44, 48, 50, 83, 87, 129, 134, 135, 142, 148, 150, 151, 164, 168, 173, 178, 186, 210, 228, 247, 249, 252, 263, 297, 316, 317, 325, 335, 397, 440, 507, 523], "q = (1, 0, 0)": [30, 56, 59, 79, 83, 89, 107, 117, 119, 129, 129, 135, 139, 141, 153, 163, 185, 199, 206, 233, 242, 247, 258, 270, 272, 283, 293, 317, 357, 425, 441, 510, 525], "q = (1/2, 1/2, 0)": [46, 52, 72, 84, 86, 90, 93, 107, 113, 118, 145, 146, 156, 164, 174, 178, 197, 199, 212, 219, 234, 240, 264, 264, 276, 283, 298, 355, 368, 413, 420, 518, 523]}, "dispersion_cm-1": {"(ζ, 0, 0)": {"ζ = 0": [0, 0, 0, 79, 101, 106, 106, 107, 112, 126, 130, 133, 148, 160, 186, 190, 194, 195, 220, 224, 236, 244, 253, 254, 291, 292, 315, 316, 325, 394, 432, 521, 548], "ζ = 1/2*": [30, 43, 60, 74, 96, 101, 103, 107, 111, 122, 125, 135, 143, 159, 166, 168, 190, 206, 215, 221, 235, 258, 258, 267, 279, 288, 288, 315, 347, 408, 439, 515, 539], "ζ = 1": [30, 56, 59, 79, 83, 89, 107, 117, 119, 129, 129, 135, 139, 141, 153, 163, 185, 199, 206, 233, 242, 247, 258, 270, 272, 283, 293, 317, 357, 425, 441, 510, 525]}, "(0, ζ, 0)": {"ζ = 0": [0, 0, 0, 79, 102, 106, 106, 106, 112, 126, 133, 143, 148, 174, 189, 194, 195, 201, 207, 224, 237, 244, 253, 254, 255, 292, 304, 325, 394, 416, 450, 487, 521], "ζ = 1/2*": [19, 44, 76, 80, 86, 88, 101, 109, 119, 124, 144, 146, 160, 163, 175, 181, 197, 199, 204, 229, 229, 246, 253, 254, 275, 290, 304, 358, 367, 391, 460, 500, 523], "ζ = 1": [30, 56, 59, 79, 83, 89, 107, 117, 119, 129, 129, 135, 139, 141, 153, 163, 185, 199, 206, 233, 242, 247, 258, 270, 272, 283, 293, 317, 357, 425, 441, 510, 525]}, "(0, 0, ζ)": {"ζ = 0": [0, 0, 0, 79, 101, 105, 106, 106, 112, 126, 130, 133, 148, 164, 190, 194, 195, 196, 220, 224, 236, 244, 253, 255, 290, 292, 315, 325, 366, 394, 423, 512, 521], "ζ = 1/4*": [40, 47, 54, 61, 85, 95, 101, 111, 122, 125, 135, 145, 147, 164, 173, 185, 192, 209, 226, 226, 244, 253, 257, 262, 287, 289, 296, 347, 364, 381, 439, 510, 522], "ζ = 1/2": [-40, 64, 69, 75, 79, 81, 103, 111, 131, 132, 136, 145, 160, 173, 177, 184, 187, 210, 227, 237, 240, 247, 259, 271, 274, 293, 320, 343, 357, 375, 448, 508, 522]}}, "density_of_states": {"bin_width_cm-1": 40, "percent_of_modes": [2, 10, 13, 14, 13, 11, 11, 8, 5, 3, 3, 2, 3, 3, 0], "percent_imaginary": 0.4}, "mean_frequency_cm-1": null, "zero_point_energy_meV_per_atom": null, "vibrational_entropy_J_per_K_mol_atoms": null, "isochoric_heat_capacity_J_per_K_mol_atoms": null}, "structure": {"cell": {"a": 9.916, "b": 7.324, "c": 4.689, "beta": 109.29}, "sites": [["Bi", "4i", 0.3233, 0, 0.6447], ["Fe", "2a", 0, 0, 0], ["F", "4i", 0.1291, 0, 0.7529], ["F", "4i", 0.411, 0, 0.1625], ["F", "8j", 0.1485, 0.1898, 0.2637]], "relaxed_in": "r²SCAN+U (U = 2.5 eV on Fe)", "starting_structure": "a guess, made by putting other elements into another crystal's structure, and relaxing or resizing it with learned potentials"}, "ground_state": {"method": "r²SCAN+U", "program": "our DFT code", "energy_above_hull_meV_per_atom": 24, "magnetic_order": "antiferromagnetic"}, "notes_on_the_results": {"notes": ["There are imaginary modes at 2 of the 6 wavevectors that were calculated. The lowest calculated mode is 40i cm⁻¹ at q = (0, 0, 1/2). It has 98% of its kinetic energy on F. F moves furthest. So the crystal would distort at 0 K, unless zero-point motion prevents it. Heat can make such a structure stable, which harmonic phonons can't show.", "The sums over the modes don't count as values, since they need every mode to be real. With every imaginary mode, which is 0.4% of all, taken as a real one of the same size, the sums over the zone give a mean frequency of 216 cm⁻¹, a zero-point energy of 40.1 meV per atom, and at 298 K an entropy of 30.2 and a heat capacity of 22.3 J/(K·mol of atoms). The lowest gap in the spectrum runs from 460 to 487 cm⁻¹.", "The forces are those of its calculated antiferromagnetic order at 0 K."]}, "run_times": {"this_property": ["Our DFT code, r²SCAN+U single point, 92 runs (spin-polarised): from 12 s (22 atoms, 48 k-points) to 56 s (44 atoms, 24 k-points) on 16 vCPUs (AMD EPYC), summing to 56 min.", "Our DFT code, PBEsol+U single point, 4 runs (22 atoms, spin-polarised): from 8 s (18 k-points, light settings) to 18 s (30 k-points) on 4 vCPUs (AMD EPYC), summing to 50 s.", "Our DFT code, PBEsol+U single point (22 atoms, 128 k-points, spin-polarised): 20 s on 16 vCPUs (AMD EPYC).", "Our DFT code, PBEsol+U search for the lowest filling of the orbitals, 2 runs (22 atoms, 9 k-points, spin-polarised, light settings): 7 to 24 s each on 4 vCPUs (AMD EPYC).", "Our DFT code, PBEsol+U relaxation (22 atoms, 30 k-points, spin-polarised, 7 steps): 15 s on 16 vCPUs (AMD EPYC).", "Our DFT code, PBEsol+U single point with band energies, 2 runs (22 atoms, 128 k-points, spin-polarised): 10 s (bands at 21 k-points) and 28 s (bands at 77 k-points) on 16 vCPUs (AMD EPYC).", "Our DFT code, PBEsol+U DFPT permittivity and Born charges with their ground state (22 atoms, 48 k-points, further k-points of its own for the field's response, spin-polarised): 2.4 min on 16 vCPUs (AMD EPYC).", "phonopy, phonon spectrum and thermal properties from given force constants (11 atoms): 3 s on 4 vCPUs (AMD EPYC).", "phonopy, phonon density of states from given force constants (11 atoms): 2 s on 4 vCPUs (AMD EPYC).", "phonopy, phonon dispersion from given force constants (11 atoms): 1 s on 4 vCPUs (AMD EPYC).", "Together these used 16 vCPU-hours."]}}